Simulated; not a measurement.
{"formula": "MnPtZn", "space_group": "P-62m", "property": "orbital make-up of the electronic states", "method": {"name": "r²SCAN, with Löwdin's projections of the states", "program": "our DFT code", "known_error": "In our tests on 61 crystals, our DFT code and VASP agreed within 0.05 eV on a centre and 1 point on a share nine times in ten, but another choice of orbitals often changes a share by 10 to 60% of itself, and typically moves a centre by 0.1 eV, or by 0.3 for an early metal's d and 0.7 for a metal's p."}, "notes": ["Our DFT code projects the states on free atoms' orbitals, made orthogonal by Löwdin's method, and our own script averages over energy, so counts and shares are approximate.", "A shell's centre is the mean energy of the middle 80% of its filled states, over all its element's atoms, and its marks are the means around their 10% and 90% points. Its count includes its share of the bonds, so a formally empty shell has one too.", "In our tests against measurement (in arXiv:1505.05245 and arXiv:2007.11150), r²SCAN put the d states of Zn and Cd 1.6 to 3.2 eV too high.", "Energies are from the Fermi level, and states are counted down to −12 eV, or −17 for Zn 3d. A shell may have gaps between its marks, so its centre is a mean and needn't be a level. Weight in a distant band can pull a mark far out, and the centre too.", "Densities of states are of both spins, and are converged to about 5%, except beside narrow peaks and in dips. Those at the Fermi level are averaged over about 0.1 eV, so beside a steep edge they take in its tail.", "These states are calculated without spin–orbit coupling, which would split Pt 5d.", "The remaining notes are on the crystal's structure and ground state.", "r²SCAN can give a metal moments that are too large, or that the real one lacks, and can choose the wrong order.", "r²SCAN's large moments on Mn made several metals' volumes over 5% too large in our tests."], "caution": "Some of these results are doubtful; see the notes after them.", "structure": {"cell": {"a": 7.387, "c": 2.811}, "sites": [["Mn", "3f", 0.3747, 0, 0], ["Pt", "1a", 0, 0, 0], ["Pt", "2d", "1/3", "2/3", 0.5], ["Zn", "3g", 0.7047, 0, 0.5]], "relaxed_in": "r²SCAN", "starting_structure": "a calculated one from the Alexandria database"}, "values": {"filled_shells": {"Mn 3d": {"electrons_per_atom": 5.5, "centre_eV": -3.31, "lower_mark_eV": -5.1, "upper_mark_eV": -1.5}, "Pt 5d": {"electrons_per_atom": 9.2, "centre_eV": -3.71, "lower_mark_eV": -5.9, "upper_mark_eV": -1.9}, "Zn 3d": {"electrons_per_atom": 10.0, "centre_eV": -7.45, "lower_mark_eV": -7.8, "upper_mark_eV": -6.6}}, "states_at_the_fermi_level_per_eV_per_atom": 0.41, "mean_states_per_eV_per_atom_in_ranges_from_the_fermi_level": {"−1.5 to 0 eV": 0.39, "−0.3 to 0 eV": 0.41, "0 to 0.3 eV": 0.42, "0 to 1.5 eV": 0.47}, "shares_at_the_fermi_level_percent": {"Mn 3d": 33, "Pt 5d": 13, "Zn 3d": 1, "the rest": 53}, "states_at_the_fermi_level_per_eV_per_atom_of_its_element": {"Mn 3d": 0.41, "Pt 5d": 0.16, "Zn 3d": 0.01}}, "ground_state": {"method": "r²SCAN", "program": "our DFT code", "energy_above_hull_meV_per_atom": 29, "magnetic_order": "antiferromagnetic"}, "notes_on_the_results": {"notes": ["Within 1.5 eV of the Fermi level the density of states, per eV and atom and averaged over about 0.1 eV, is highest (0.89) at +1.35 eV. Within 1.5 eV of the Fermi level it is lowest (0.17) at +0.70 eV.", "The rest of the states lies in shells that aren't named, such as most elements' outer s, or in no orbital, as between the atoms. At the Fermi level it is so large that the named shells are a poor description. Most metals' empty p shells aren't projected on, so their neighbours' counts and shares take in part of that weight."]}, "run_times": {"this_property": ["Our DFT code, r²SCAN single point with density of states (18 atoms, 252 k-points, 1,452-point k-mesh for the density of states, spin-polarised): 2.7 min on 16 vCPUs (Intel Xeon)."]}}